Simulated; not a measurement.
{"formula": "LaFe3(BO3)4", "space_group": "R32", "property": "magnetocrystalline anisotropy and orbital moments", "method": {"name": "r²SCAN with spin–orbit coupling, in the projected form, by second variation, without the spins' canting", "program": "dft", "known_error": "On insulators with first-row d³ or high-spin d⁵ ions in our tests, it missed the measured anisotropy by up to 0.35 meV per magnetic atom. On eight of those in the DFT code, second variation missed by up to 0.13 meV, which was half of that crystal's measured value, and gave the wrong sign for one with a tiny anisotropy. r²SCAN has no unique form for spins that can tilt. On 60 random magnets with small cells, in the DFT code but with older PAW data and coarser k-meshes, the spin–orbit part in its multicollinear form, which we trust less, differed from the projected form's by a median of 21%, and had the other sign for 6."}, "notes": ["The anisotropy is for 0 K, and includes the dipolar energy. We haven't tested the orbital moments against measurements.", "An element's sites are numbered as they come in the structure.", "The remaining notes are on the crystal's structure and ground state.", "In our tests on oxides, the gap in r²SCAN with a U missed measured ones by 0.5 eV on average, and was about as often too wide as too narrow.", "r²SCAN+U can choose the wrong magnetic order, or give one to a crystal that really has none."], "caution": "Some of these results are doubtful; see the notes after them.", "values": {"anisotropy_constant_MJ_per_m3": -0.12, "anisotropy_energy_meV_per_magnetic_atom": -0.051, "easy_plane_at_right_angles_to": "c", "direction_is_clear_of_the_known_error": false, "orbital_moments_μB": {"spins along c": {"Fe": 0.014}, "spins along a": {"Fe": 0.015}}}, "structure": {"cell": {"a": 9.643, "c": 7.685}, "sites": [["La", "3a", 0, 0, 0], ["Fe", "9d", 0.5506, 0, 0], ["B", "3b", 0, 0, 0.5], ["B", "9e", 0.4458, 0, 0.5], ["O", "9e", 0.5892, 0, 0.5], ["O", "9e", 0.8565, 0, 0.5], ["O", "18f", 0.0259, 0.2163, 0.1878]], "relaxed_in": "r²SCAN+U (U = 2.5 eV on Fe)", "starting_structure": "a measured one from the Crystallography Open Database"}, "ground_state": {"method": "r²SCAN+U", "program": "dft", "energy_above_hull_meV_per_atom": 15, "magnetic_order": "antiferromagnetic"}, "notes_on_the_results": {"notes": ["In the calculated order, spins are opposed in all of the Fe–Fe pairs at 3.21 Å and in all at 4.44 Å. The real crystal's pattern can be another.", "Spin–orbit coupling is added to the collinear state by second variation. In r²SCAN the spin moments within atomic spheres are Fe ±3.95, O3 ±0.08 μB. This calculation leaves out the U, so its moments and gap differ from the ground state's. Without spin–orbit coupling, and on a rough k-mesh, the gap is about 2.0 eV.", "The spins come out lying in the plane at right angles to c. Along c they cost 0.051 meV per magnetic atom more, so K = −0.118 MJ/m³. In our tests on insulators semilocal functionals have missed by as much as this K, so which direction is easiest is in some doubt.", "In meV per magnetic atom, the energy along a less that along c is made of −0.0137 from spin–orbit coupling in second variation and −0.0369 from the dipolar fields between the atoms (without a sample's shape). Half the change in each element's spin–orbit energy is La −0.0045, Fe −0.0040, B +0.0001, O −0.0043. That splits what two elements cause together equally between them, and would add up to the first part if second order were exact.", "Orbital moments are means over a site's atoms, projected on orthogonalised (Löwdin) atomic orbitals, in second variation, and positive where parallel to the atom's spin.", "The dipolar part is summed over the spin density of the run without spin–orbit coupling. It leaves out each atom's field on itself, taking an atom to be all the points that lie nearest to it. With touching spheres as the atoms, it would be −0.0397 meV per magnetic atom, in place of −0.0369.", "In its projected form, r²SCAN sees the spin density only along the direction that is being tested, so a tilt of the spins away from that direction has no exchange field. Symmetry lets the spins cant when they lie along some of these directions. The projected form leaves out the energy of that canting, which can exceed the whole anisotropy, and reverse its sign. Second variation in the multicollinear form, which includes canting but can also give an ion a false anisotropy, above all one of spin ½, would make the whole energy along a less that along c −0.048 meV per magnetic atom, in place of −0.051.", "The finest k-mesh has 216 points, with a smearing of 0.05 eV. The directions are compared by their free energies at that smearing. The PAW data and the cutoff, of 594 eV, are the defaults of the DFT code."]}, "run_times": {"this_property": ["r²SCAN single point (40 atoms, 3×3×3 k-mesh, spin-polarised): 24 s on 8 vCPUs (Intel Xeon).", "NumPy and SciPy, dipolar sum over the spin density: 35 s on 8 vCPUs (Intel Xeon).", "r²SCAN single point with force-theorem magnetic anisotropy, continued from the converged state, 2 runs (40 atoms, 3×3×3 k-mesh, 6×6×6 k-mesh for the non-self-consistent bands, spin-polarised): 6.0 to 7.6 min each on 8 vCPUs (Intel Xeon).", "Together these used 1.9 vCPU-hours."]}}